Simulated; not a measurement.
{"formula": "K3IF8", "space_group": "I4/mmm", "property": "orbital make-up of the electronic states", "method": {"name": "r²SCAN, with Löwdin's projections of the states", "program": "our DFT code", "known_error": "In our tests on 61 crystals, our DFT code and VASP agreed within 0.05 eV on a centre and 1 point on a share nine times in ten, but another choice of orbitals often changes a share by 10 to 60% of itself, and typically moves a centre by 0.1 eV, or by 0.3 for an early metal's d and 0.7 for a metal's p."}, "notes": ["Our DFT code projects the states on free atoms' orbitals, made orthogonal by Löwdin's method, and our own script averages over energy, so counts and shares are approximate.", "A shell's centre is the mean energy of the middle 80% of its filled states, over all its element's atoms, and its marks are the means around their 10% and 90% points. Its count includes its share of the bonds, so a formally empty shell has one too.", "What a shell has below the lowest energy that is counted, as in the 2s bands of N, O and F, is left out, so its count can be short.", "Energies are from the valence-band top, and states are counted down to −12 eV, or −17 for K 3p. A shell may have gaps between its marks, so its centre is a mean and needn't be a level. Weight in a distant band can pull a mark far out, and the centre too.", "The shares of the highest filled and the lowest empty state are means over any states that are degenerate with them. Those within 0.3 eV can differ, since a flatter band nearby can outweigh that state.", "The rest of the states lies in shells that aren't named, such as most elements' outer s, or in no orbital, as between the atoms. Most metals' empty p shells aren't projected on, so their neighbours' counts and shares take in part of that weight.", "These states are calculated without spin–orbit coupling, which would split I 5p.", "The remaining notes are on the crystal's structure and ground state.", "The gap of a halide in r²SCAN is typically 25 to 35% too narrow, by our tests.", "With spin–orbit coupling a gap in r²SCAN is usually too narrow, so it needn't be nearer the real one than the gap without."], "values": {"filled_shells": {"K 3p": {"electrons_per_atom": 6.0, "centre_eV": -10.03, "lower_mark_eV": -10.2, "upper_mark_eV": -9.9}, "I 5p": {"electrons_per_atom": 1.8, "centre_eV": -5.71, "lower_mark_eV": -5.8, "upper_mark_eV": -5.7}, "F 2p": {"electrons_per_atom": 5.6, "centre_eV": -2.14, "lower_mark_eV": -4.3, "upper_mark_eV": -0.9}}, "shares_within_0.3_eV_of_the_valence_band_top_percent": {"F 2p": 79, "the rest": 21}, "shares_within_0.3_eV_of_the_conduction_band_bottom_percent": {"I 5p": 56, "F 2p": 33, "the rest": 11}, "shares_of_the_highest_filled_state_percent": {"F 2p": 79, "the rest": 21}, "shares_of_the_lowest_empty_state_percent": {"I 5p": 52, "F 2p": 30, "the rest": 19}}, "structure": {"cell": {"a": 5.874, "c": 11.545}, "sites": [["K", "2a", 0, 0, 0], ["K", "4d", 0, 0.5, 0.25], ["I", "2b", 0, 0, 0.5], ["F", "16m", 0.2091, 0.2091, 0.3935]], "relaxed_in": "r²SCAN", "starting_structure": "a calculated one from the Open Quantum Materials Database"}, "ground_state": {"method": "r²SCAN", "program": "our DFT code", "energy_above_hull_meV_per_atom": 20, "magnetic_order": "none"}, "notes_on_the_results": {"notes": ["The highest energy at which K 3p holds most of the states is −9.82 eV, and the next band begins 4.05 eV above that.", "The remaining notes are on the crystal's structure and ground state.", "Another structure of this formula, one built by analogy with a form of K₃ReF₈, in space group P6_3mc, lies 18 meV per atom below the crystal."]}, "run_times": {"this_property": ["Our DFT code, r²SCAN single point with density of states (12 atoms, 5×5×5 k-mesh, 11×11×11 k-mesh for the density of states): 20 s on 16 vCPUs (Intel Xeon)."]}}